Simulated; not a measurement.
{"formula": "PtOF2", "space_group": "Pca2_1", "property": "point defect", "of": {"defect": "F vacancy", "site": ["F", "4a", 0.1541, 0.3816, 0.1218]}, "method": {"name": "HSE06 supercell at one k-point, with the atoms held where r²SCAN+rVV10 left them after a search in PBEsol, and corrected for its size", "program": "VASP 6.6.1, with our DFT code for the band gap and the permittivities, and pydefect 0.10.1 for the correction", "known_error": "Seven anion vacancies' levels were 0.5 eV from measured ones on average."}, "notes": ["In such a compound of Pt, HSE06's gap may be too wide as well as too narrow, and the levels' depths err with it.", "The remaining notes are on the crystal's structure and ground state.", "With spin–orbit coupling a gap in r²SCAN+rVV10 is usually too narrow, so it needn't be nearer the real one than the gap without."], "caution": "Some of these results are doubtful; see the notes after them.", "values": {"host_band_gap_eV": 2.42, "stable_charges": [0], "further_charges_may_be_stable": true, "transition_levels": []}, "structure": {"cell": {"a": 4.895, "b": 7.478, "c": 4.938}, "sites": [["Pt", "4a", 0.007, 0.1625, 0], ["O", "4a", 0.1461, 0.0721, 0.3508], ["F", "4a", 0.1541, 0.3816, 0.1218], ["F", "4a", 0.1644, 0.7339, 0.1675]], "relaxed_in": "r²SCAN+rVV10", "starting_structure": "a calculated one from the Open Quantum Materials Database"}, "ground_state": {"method": "r²SCAN+rVV10", "program": "our DFT code", "energy_above_hull_meV_per_atom": 40, "magnetic_order": "none"}, "notes_on_the_results": {"notes": ["Charges from +1 to −1 were calculated, in a supercell of 64 atoms whose images lie 9.8 Å apart. There, at one mean-value k-point, away from Γ, VASP relaxed six defect structures with PBEsol, and then, with r²SCAN+rVV10, the best at each charge that the defect held. A relaxation stops, often at its first step in the second functional, once it is predicted to gain under 4 meV more in the first or 8 meV in the second, and that gain is counted. One that runs out of steps may have up to 50 meV left. The size correction (after Kumagai and Oba) uses a static permittivity of 4.4 to 8.6 by axis. Of two sites it is on the one that is lowest at a charge of +1, by 1.06 eV in PBEsol. Its other charges were started only there, and on another site its levels may differ.", "VASP then ran HSE06 on two of the defect's structures and on the perfect cell, with the atoms held. Those are the states that were stable in r²SCAN or might become so, and the hybrid hasn't tested any other charge. The valence-band top is the perfect cell's highest level, moved by r²SCAN's step from its k-point to the true top, and the gap of 2.4 eV is HSE06's by our DFT code. These values leave out spin–orbit coupling, which narrows the ground state's gap by 0.18 eV.", "A charge of −1 isn't counted, since its last carriers may belong to the host, and stay near the defect only in so small a cell. But it may be a real state of the defect.", "As the Fermi level rises through the gap, the defect's charge seems to go from 0 to −1. (0/−1) isn't settled, and came out 2.12 eV above the valence-band top and 0.29 eV below the conduction-band bottom. No positive state was found to be stable in the gap.", "Counting from the valence-band top, the study from r²SCAN+rVV10's energies, in the same gap, has no level in the gap.", "At a charge of 0, with one unpaired electron and 69% of the atoms' spin on one Pt, its nearest Pt (at first 1.89 Å away) moves about 0.05 Å inwards. At a charge of −1, its nearest Pt (at first 1.89 Å away) moves about 0.15 Å inwards.", "The remaining notes are on the crystal's structure and ground state.", "In our tests on compounds of Rh, Ir, Pd, Pt or Au with oxygen or a halogen, so narrow a gap in r²SCAN+rVV10 was typically 45 to 65% narrower than HSE06's, which may itself be too wide."]}, "run_times": {"this_property": ["Our DFT code, r²SCAN single point, 2 runs (16 atoms): 10 s (75 k-points) and 19 s (216 k-points) on 4 vCPUs (AMD EPYC).", "Our DFT code, r²SCAN single point with band energies (16 atoms, 75 k-points, bands at 95 k-points): 14 s on 16 vCPUs (AMD EPYC).", "Our DFT code, r²SCAN single point with band energies (16 atoms, 75 k-points, bands at 28 k-points): 15 s on 4 vCPUs (AMD EPYC).", "Our DFT code, HSE06 single point with band energies (16 atoms, 96 k-points, bands at 1 k-point): 93 s on 16 vCPUs (AMD EPYC).", "Our DFT code, r²SCAN single point with band energies (16 atoms, 96 k-points, bands at 4 k-points): 16 s on 4 vCPUs (AMD EPYC).", "Our DFT code, r²SCAN DFPT Γ-point phonons, permittivity and Born charges with their ground state (16 atoms, 150 k-points, further k-points of its own for the field's response): 90 s on 16 vCPUs (AMD EPYC).", "pydefect, finite-size charge corrections, 6 runs: 2 to 3 s each on 4 vCPUs (AMD EPYC), summing to 16 s.", "Its runs, timed or not, include those on the perfect crystal, and the semilocal search for the defect's structures."]}}